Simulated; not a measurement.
{"formula": "CsCrTiF6", "space_group": "C2", "property": "orbital make-up of the electronic states", "method": {"name": "r²SCAN+U (U = 1 eV on Cr and 1.4 eV on Ti), with Löwdin's projections of the states", "program": "our DFT code", "known_error": "In our tests on eleven compounds of Cr to Ni, VASP's U, which acts on other orbitals than our DFT code's, gave the d states 1 to 9 points more of the valence edge, in one made the lowest empty state another band's, and moved the d states' centre up by up to 0.4 eV and the anion's p down by up to 0.6 in the five where those were compared, while another choice of orbitals often changes a share by 10 to 60% of itself."}, "notes": ["Our DFT code projects the states on free atoms' orbitals, made orthogonal by Löwdin's method, and our own script averages over energy, so counts and shares are approximate.", "A shell's centre is the mean energy of the middle 80% of its filled states, over all its element's atoms, and its marks are the means around their 10% and 90% points. Its count includes its share of the bonds, so a formally empty shell has one too.", "What a shell has below the lowest energy that is counted, as in the 2s bands of N, O and F, is left out, so its count can be short.", "Energies are from the valence-band top, and states are counted down to −12 eV, or −17 for Cs 5p. A shell may have gaps between its marks, so its centre is a mean and needn't be a level. Weight in a distant band can pull a mark far out, and the centre too.", "The U lowers the filled states of the shell that it acts on and raises the empty ones, so these figures depend on its size.", "The shares of the highest filled and the lowest empty state are means over any states that are degenerate with them. Those within 0.3 eV can differ, since a flatter band nearby can outweigh that state.", "The rest of the states lies in shells that aren't named, such as most elements' outer s, or in no orbital, as between the atoms. Most metals' empty p shells aren't projected on, so their neighbours' counts and shares take in part of that weight.", "The empty d shell of Cs isn't projected on, so the other atoms' shares take in part of that weight.", "These states are calculated without spin–orbit coupling, which would split Cs 5p.", "The remaining notes are on the crystal's structure and ground state.", "In our tests on five chlorides and bromides, the gap in r²SCAN with a U was up to 1.5 eV too narrow. We have tested no fluoride, whose gap may be several eV too narrow.", "r²SCAN+U can choose the wrong magnetic order, or give one to a crystal that really has none.", "With a U, an order of the d orbitals can distort a crystal far more than it really does."], "caution": "The crystal's structure or ground state is in some doubt; see the notes after the results.", "values": {"filled_shells": {"Cs 5p": {"electrons_per_atom": 6.0, "centre_eV": -9.28, "lower_mark_eV": -9.4, "upper_mark_eV": -8.6}, "Cr 3d": {"electrons_per_atom": 4.3, "centre_eV": -1.78, "lower_mark_eV": -6.7, "upper_mark_eV": -0.1}, "Ti 3d": {"electrons_per_atom": 2.0, "centre_eV": -4.16, "lower_mark_eV": -7.7, "upper_mark_eV": -0.7}, "F 2p": {"electrons_per_atom": 5.7, "centre_eV": -6.34, "lower_mark_eV": -7.6, "upper_mark_eV": -5.4}}, "shares_within_0.3_eV_of_the_valence_band_top_percent": {"Cr 3d": 77, "F 2p": 11, "Ti 3d": 6, "the rest": 7}, "shares_within_0.3_eV_of_the_conduction_band_bottom_percent": {"Ti 3d": 86, "F 2p": 10, "Cr 3d": 2, "the rest": 2}, "shares_of_the_highest_filled_state_percent": {"Cr 3d": 81, "F 2p": 13, "the rest": 6}, "shares_of_the_lowest_empty_state_percent": {"Ti 3d": 90, "F 2p": 8, "the rest": 2}, "other_spins_edge_below_the_valence_band_top_eV": 5.08, "other_spins_edge_above_the_conduction_band_bottom_eV": 0.7, "top_and_bottom_have_opposite_spins": false}, "structure": {"cell": {"a": 10.426, "b": 10.792, "c": 7.265, "beta": 132.41}, "sites": [["Cs", "2a", 0, 0, 0], ["Cs", "2b", 0, 0.2549, 0.5], ["Cr", "4c", 0.0001, 0.6261, 0.7502], ["Ti", "4c", 0.25, 0.3759, 0.2497], ["F", "2a", 0, 0.3179, 0], ["F", "2a", 0, 0.7015, 0], ["F", "2b", 0, 0.551, 0.5], ["F", "2b", 0, 0.9339, 0.5], ["F", "4c", 0.2009, 0.5194, 0.373], ["F", "4c", 0.2019, 0.7322, 0.8742], ["F", "4c", 0.2155, 0.4754, 0.0041], ["F", "4c", 0.2155, 0.7762, 0.5048]], "relaxed_in": "r²SCAN+U (U = 1 eV on Cr and 1.4 eV on Ti)", "starting_structure": "a calculated one from the Alexandria database"}, "ground_state": {"method": "r²SCAN+U", "program": "our DFT code", "energy_above_hull_meV_per_atom": 8, "magnetic_order": "ferromagnetic"}, "notes_on_the_results": {"notes": ["The highest energy at which Cs 5p holds most of the states is −9.14 eV, and the next band begins 0.80 eV above that.", "The remaining notes are on the crystal's structure and ground state.", "The crystal's structure is within 0.1 Å of space group C2/c.", "The crystal's relaxation began in space group Imma with 18 atoms in the primitive cell, and didn't keep that symmetry.", "The lowest calculated mixture of competing phases rests on the fitted energy of Cr, with which that metal's compounds are usually off by 0.1 eV for each of its atoms, and seldom by over 0.3. Alloys and other metal-rich compounds of Cr are left out in r²SCAN+U, and one of them might lower the mixture.", "The electrons with a U may settle in several states, and this is the lowest that a search found in this cell."]}, "run_times": {"this_property": ["Our DFT code, r²SCAN+U single point with density of states (36 atoms, 48 k-points, 384-point k-mesh for the density of states, spin-polarised): 13 min on 16 vCPUs (Intel Xeon)."]}}